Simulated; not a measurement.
{"material": "MoSi₂ on 4H-SiC(0001)", "family": "contacts to silicon carbide", "design": {"semiconductor": "4H-SiC", "face": "(0001)", "contact": "MoSi2"}, "name": "MoSi₂ on 4H-SiC(0001)", "semiconductor": "4H-SiC", "semiconductor_face": "(0001)", "contact": "MoSi2", "contact_structure": "MoSi₂ type", "contact_space_group": "I4/mmm", "spin": "none, so any magnetic order is left out", "terminating_element": null, "segregated_element": null, "method": "Periodic cells of alternating semiconductor and contact, each with two interfaces and its own orientation of the contact, which takes the strain. The learned potential PET-MAD chose each cell's endings and arrangement. Our DFT code then relaxed all but the semiconductor's middle in r²SCAN (PAW, 480 eV). A barrier joins r²SCAN's Fermi level to the bulk's HSE06 band edges through the electrostatic potential in that middle, with spin–orbit coupling in the valence edge. It is the named face's, and the interface energy is the mean of that face's and the opposite one's. The interface energy is against the bulk semiconductor and the strained contact, whose strain energy is the learned potential's, at the chemical potentials given, which are in the middle of any range that is left free, and against the pure element for any added atoms. That with no reservoir has each cell at the potentials that favour it least, of those that the two crystals allow. A relaxation has settled once its forces are under 0.12 eV/Å and the next step promises under 0.03 eV, or once they are under 0.35 eV/Å and two steps have gained under 0.03 eV.", "check_against_measurements": {"summary": "This method failed its comparison with measurements on such contacts. Against 8 published barriers of cleanly laid or reacted contacts on bare 6H-SiC, it was 0.39 eV off (root mean square), and 0.18 eV too high on average. Seven more, on oxygen-covered 3C-SiC, were 0.71 eV too low. Over all 15, the difference between two contacts was 0.51 eV off, which is worse than the 0.41 eV of predicting none, and had the right sign in only 12 of 23 pairs that differ by 0.2 eV or more. Most compounds, and interface energies, are unchecked. The calculated gaps are 0.11 to 0.14 eV under the measured ones in Hara's thesis (Kyoto University). So these values are this method's, and aren't known to be a real contact's.", "properties": {}}, "notes": ["on this polar face the barrier is rough, as the potential's slope in the semiconductor's middle is followed in a straight line to the face", "every interface is clean and at 0 K; the search lets the outer 3 to 4 Å of each crystal mix, which for a reactive metal can take up most or all of the contact, as that may be only 11 Å thick", "the search is short and can miss the lowest arrangement, and the barriers have no image lowering or band bending", "the k-mesh is shifted to leave out the zone's centre, so states at a band's very edge aren't sampled; a negative barrier means that the Fermi level lies in the band, and its size is rough", "VASP supplied the band edges' small steps from the k-mesh to the true extrema, and the spin–orbit shift", "the search could add or remove outer atoms, so the element that meets the contact needn't be the one that usually ends this face"], "electron_barrier_eV": 1.55, "hole_barrier_eV": 1.58, "hse06_band_gap_eV": 3.14, "interface_energy_J_per_m2": 2.5, "interface_energy_with_no_reservoir_J_per_m2": 2.59, "values_are": "means over the cells", "cells_without_a_result": 0, "barrier_standard_error_eV": 0.22, "barrier_standard_error_is": "from these cells' scatter", "chemical_potentials_against_the_elements_eV": {"Si": -0.35, "C": -0.36, "Mo": -0.71}, "cells": [{"contact_face": "(110)", "contact_strains_percent": [2.2, 1.9], "area_angstrom2": 73.7, "formula": "C82Mo24Si128", "electron_barrier_eV": 1.77, "hole_barrier_eV": 1.37, "interface_energy_J_per_m2": 2.57, "rough_electron_barrier_at_the_opposite_face_eV": 1.4, "k_mesh": [4, 4, 1], "largest_force_eV_per_angstrom": 0.135, "relaxation_settled": true, "thickest_mixed_layer_angstrom": 0.0, "contact_atoms": 71, "contact_atoms_over_3.6_angstrom_from_the_semiconductors": 46, "structure_from_the_learned_potential": {"lattice_angstrom": [[9.227, 0.0, 0.0], [-4.614, 7.991, 0.0], [-1.982, -3.794, 36.469]], "species": ["Si", "Si", "Si", "Mo", "Si", "Si", "Si", "Si", "Mo", "Si", "Mo", "Mo", "Mo", "Si", "Si", "Mo", "Mo", "Si", "Si", "Si", "Si", "Si", "Mo", "C", "C", "C", "C", "C", "C", "C", "C", "C", "Si", "Si", "Si", "Si", "Si", "Si", "Si", "Si", "Si", "C", "C", "C", "C", "C", "C", "C", "C", "C", "Si", "Si", "Si", "Si", "Si", "Si", "Si", "Si", "Si", "C", "C", "C", "C", "C", "C", "C", "C", "C", "Si", "Si", "Si", "Si", "Si", "Si", "Si", "Si", "Si", "C", "C", "C", "C", "C", "C", "C", "C", "C", "Si", "Si", "Si", "Si", "Si", "Si", "Si", "Si", "Si", "C", "C", "C", "C", "C", "C", "C", "C", "C", "Si", "Si", "Si", "Si", "Si", "Si", "Si", "Si", "Si", "C", "C", "C", "C", "C", "C", "C", "C", "C", "Si", "Si", "Si", "Si", "Si", "Si", "Si", "Si", "Si", "C", "C", "C", "C", "C", "C", "C", "C", "C", "Si", "Si", "Si", "Si", "Si", "Si", "Si", "Si", "Si", "C", "C", "C", "C", "C", "C", "C", "C", "C", "Si", "Si", "Si", "Si", "Si", "Si", "Si", "Si", "Si", "C", "C", "C", "C", "C", "C", "C", "C", "C", "Si", "Si", "Si", "Si", "Si", "Si", "Si", "Si", "Si", "C", "Si", "Si", "Mo", "Si", "Si", "Si", "Mo", "Si", "Mo", "Mo", "Si", "Si", "Mo", "Mo", "Si", "Mo", "Si", "Mo", "Si", "Si", "Si", "Si", "Si", "Si", "Si", "Si", "Si", "Si", "Mo", "Mo", "Mo", "Mo", "Si", "Si", "Si", "Si", "Si", "Si", "Si", "Si", "Mo", "Mo", "Mo", "Mo", "Si", "Si", "Si", "Si"], "cartesian_positions_angstrom": [[4.208, 5.442, -14.657], [1.884, 4.154, -14.64], [8.848, 0.126, -14.608], [1.869, 6.764, -14.672], [6.465, 1.42, -14.563], [1.92, 1.401, -14.506], [4.213, 0.122, -14.541], [6.513, 4.074, -14.524], [4.178, 2.774, -14.599], [-0.48, 5.38, -14.472], [-2.712, 6.762, -14.548], [-0.407, 2.761, -14.515], [3.04, 4.978, -12.544], [2.98, 7.485, -12.544], [1.594, 2.965, -12.432], [5.422, 0.689, -12.411], [0.619, 0.609, -12.361], [0.671, 5.945, -12.291], [5.385, 5.938, -12.293], [5.065, 3.3, -12.314], [7.662, 2.092, -12.294], [-1.491, 7.419, -12.29], [-1.668, 4.716, -12.248], [1.497, 2.59, -10.494], [4.683, 2.627, -10.486], [-0.012, 5.344, -10.445], [-1.526, 2.74, -10.434], [-1.552, 7.947, -10.413], [-3.087, 5.38, -10.404], [6.163, 0.004, -10.333], [3.067, 5.27, -10.332], [9.207, 0.007, -10.292], [3.092, 1.761, -9.893], [1.526, 4.4, -9.825], [4.61, 4.424, -9.785], [6.189, 1.775, -9.762], [3.069, 7.059, -9.76], [-0.025, 1.778, -9.754], [0.012, 7.112, -9.75], [-3.096, 7.127, -9.722], [-1.544, 4.489, -9.714], [3.082, 1.774, -7.954], [1.517, 4.419, -7.902], [4.625, 4.426, -7.882], [6.164, 1.785, -7.87], [-0.005, 7.095, -7.862], [-0.007, 1.79, -7.864], [3.07, 7.092, -7.857], [-1.541, 4.45, -7.852], [-3.075, 7.102, -7.843], [3.072, 3.542, -7.279], [4.614, 0.892, -7.265], [1.544, 0.898, -7.26], [1.536, 6.199, -7.248], [7.691, 0.878, -7.239], [4.609, 6.207, -7.238], [0.0, 3.552, -7.233], [6.149, 3.549, -7.234], [-1.539, 6.226, -7.221], [1.536, 6.209, -5.35], [4.613, 0.891, -5.361], [3.074, 3.548, -5.369], [4.614, 6.211, -5.344], [7.691, 0.885, -5.345], [6.153, 3.552, -5.343], [-1.537, 6.215, -5.335], [1.542, 0.894, -5.358], [-0.002, 3.553, -5.342], [3.075, 7.098, -4.725], [6.152, 1.774, -4.726], [4.61, 4.436, -4.726], [-3.077, 7.106, -4.725], [0.001, 1.775, -4.725], [-1.538, 4.44, -4.718], [0.002, 7.104, -4.726], [3.077, 1.777, -4.729], [1.54, 4.436, -4.726], [3.076, 7.103, -2.836], [6.152, 1.776, -2.836], [4.614, 4.44, -2.836], [-3.076, 7.103, -2.836], [0.0, 1.776, -2.836], [-1.538, 4.44, -2.836], [0.0, 7.103, -2.836], [3.076, 1.776, -2.836], [1.538, 4.44, -2.836], [0.0, 0.0, -2.205], [7.69, 2.664, -2.205], [6.152, 5.327, -2.205], [-1.538, 7.991, -2.205], [1.538, 2.664, -2.205], [0.0, 5.327, -2.205], [1.538, 7.991, -2.205], [4.614, 2.664, -2.205], [3.076, 5.327, -2.205], [0.0, 0.0, -0.312], [7.69, 2.664, -0.312], [6.152, 5.327, -0.312], [-1.538, 7.991, -0.312], [1.538, 2.664, -0.312], [0.0, 5.327, -0.312], [1.538, 7.991, -0.312], [4.614, 2.664, -0.312], [3.076, 5.327, -0.312], [3.076, 7.103, 0.312], [6.152, 1.776, 0.312], [4.614, 4.44, 0.312], [-3.076, 7.103, 0.312], [0.0, 1.776, 0.312], [-1.538, 4.44, 0.312], [0.0, 7.103, 0.312], [3.076, 1.776, 0.312], [1.538, 4.44, 0.312], [3.076, 7.103, 2.199], [6.152, 1.776, 2.199], [4.614, 4.44, 2.199], [-3.076, 7.103, 2.199], [0.0, 1.776, 2.199], [-1.538, 4.44, 2.199], [0.0, 7.103, 2.199], [3.076, 1.776, 2.199], [1.538, 4.44, 2.199], [1.538, 6.215, 2.83], [4.614, 0.888, 2.83], [3.076, 3.552, 2.83], [4.614, 6.215, 2.83], [7.69, 0.888, 2.83], [6.152, 3.552, 2.83], [-1.538, 6.215, 2.83], [1.538, 0.888, 2.83], [0.0, 3.552, 2.83], [1.541, 6.22, 4.728], [4.614, 0.886, 4.722], [3.079, 3.555, 4.722], [4.614, 6.219, 4.727], [7.691, 0.891, 4.724], [6.153, 3.554, 4.722], [-1.541, 6.217, 4.731], [1.537, 0.887, 4.728], [-0.0, 3.55, 4.729], [3.081, 7.11, 5.357], [6.151, 1.778, 5.339], [4.618, 4.444, 5.346], [-3.082, 7.105, 5.366], [0.0, 1.771, 5.359], [-1.539, 4.44, 5.352], [-0.001, 7.102, 5.353], [3.077, 1.778, 5.339], [1.54, 4.442, 5.344], [1.545, 4.441, 7.229], [3.082, 1.781, 7.221], [6.148, 1.779, 7.223], [-0.003, 7.098, 7.245], [4.623, 4.446, 7.234], [-1.54, 4.436, 7.246], [3.084, 7.117, 7.249], [-0.002, 1.77, 7.254], [-3.087, 7.108, 7.266], [1.542, 2.663, 7.852], [3.084, 5.338, 7.859], [1.539, 7.999, 7.861], [-1.545, 8.002, 7.865], [4.616, 2.67, 7.843], [0.004, 5.311, 7.866], [7.683, 2.657, 7.868], [-3.071, 5.33, 7.895], [4.61, 7.997, 7.943], [3.093, 5.348, 9.734], [1.516, 8.002, 9.742], [1.547, 2.666, 9.736], [3.073, 0.02, 9.748], [7.672, 2.648, 9.763], [0.012, 5.293, 9.777], [-3.065, 5.326, 9.807], [4.611, 2.679, 9.751], [9.216, 0.014, 9.885], [-0.013, 7.09, 10.311], [1.59, 4.43, 10.363], [3.075, 1.797, 10.373], [6.134, 1.77, 10.399], [4.604, 4.454, 10.414], [-1.526, 4.399, 10.426], [0.005, 1.835, 10.478], [3.018, 7.098, 10.49], [-3.046, 7.111, 10.506], [-0.052, 6.989, 12.121], [2.211, 4.314, 12.704], [2.125, 1.623, 12.801], [4.516, 2.994, 12.827], [6.817, 1.576, 12.821], [-2.358, 4.367, 12.842], [4.521, 5.667, 12.897], [-0.124, 2.896, 12.948], [-0.1, 0.273, 13.002], [2.277, 6.947, 13.021], [-2.452, 7.0, 13.026], [0.038, 5.438, 13.095], [4.376, 0.514, 13.1], [3.371, 4.937, 15.12], [5.671, 0.994, 15.146], [5.649, 3.628, 15.09], [-1.258, 4.947, 15.154], [3.378, 2.347, 15.089], [1.055, 0.978, 15.177], [1.043, 3.584, 15.116], [-1.242, 2.304, 15.13], [-3.542, 6.297, 15.161], [3.341, 7.618, 15.182], [1.091, 6.303, 15.199], [-1.288, 7.619, 15.21], [-2.395, 4.302, 17.405], [-0.075, 0.314, 17.398], [2.232, 4.307, 17.387], [4.541, 0.321, 17.419], [4.519, 2.967, 17.39], [2.204, 6.961, 17.412], [-0.106, 2.966, 17.395], [-2.405, 6.955, 17.413], [-0.122, 5.611, 17.418], [2.198, 1.632, 17.391], [4.49, 5.608, 17.385], [6.803, 1.629, 17.411], [-3.551, 6.3, 19.65], [-1.25, 2.306, 19.644], [1.086, 6.315, 19.692], [3.405, 2.32, 19.643], [3.362, 4.972, 19.646], [5.665, 0.961, 19.666], [-1.262, 4.968, 19.644], [1.057, 0.961, 19.614], [-1.276, 7.61, 19.677], [1.03, 3.621, 19.634], [3.335, 7.611, 19.662], [5.648, 3.618, 19.676]]}, "structure_relaxed_in_r2scan": {"lattice_angstrom": [[9.227, 0.0, 0.0], [-4.614, 7.991, 0.0], [-2.124, -3.545, 36.461]], "species": ["Si", "Si", "Si", "Mo", "Si", "Si", "Si", "Si", "Mo", "Si", "Mo", "Mo", "Mo", "Si", "Si", "Mo", "Mo", "Si", "Si", "Si", "Si", "Si", "Mo", "C", "C", "C", "C", "C", "C", "C", "C", "C", "Si", "Si", "Si", "Si", "Si", "Si", "Si", "Si", "Si", "C", "C", "C", "C", "C", "C", "C", "C", "C", "Si", "Si", "Si", "Si", "Si", "Si", "Si", "Si", "Si", "C", "C", "C", "C", "C", "C", "C", "C", "C", "Si", "Si", "Si", "Si", "Si", "Si", "Si", "Si", "Si", "C", "C", "C", "C", "C", "C", "C", "C", "C", "Si", "Si", "Si", "Si", "Si", "Si", "Si", "Si", "Si", "C", "C", "C", "C", "C", "C", "C", "C", "C", "Si", "Si", "Si", "Si", "Si", "Si", "Si", "Si", "Si", "C", "C", "C", "C", "C", "C", "C", "C", "C", "Si", "Si", "Si", "Si", "Si", "Si", "Si", "Si", "Si", "C", "C", "C", "C", "C", "C", "C", "C", "C", "Si", "Si", "Si", "Si", "Si", "Si", "Si", "Si", "Si", "C", "C", "C", "C", "C", "C", "C", "C", "C", "Si", "Si", "Si", "Si", "Si", "Si", "Si", "Si", "Si", "C", "C", "C", "C", "C", "C", "C", "C", "C", "Si", "Si", "Si", "Si", "Si", "Si", "Si", "Si", "Si", "C", "Si", "Si", "Mo", "Si", "Si", "Si", "Mo", "Si", "Mo", "Mo", "Si", "Si", "Mo", "Mo", "Si", "Mo", "Si", "Mo", "Si", "Si", "Si", "Si", "Si", "Si", "Si", "Si", "Si", "Si", "Mo", "Mo", "Mo", "Mo", "Si", "Si", "Si", "Si", "Si", "Si", "Si", "Si", "Mo", "Mo", "Mo", "Mo", "Si", "Si", "Si", "Si"], "cartesian_positions_angstrom": [[4.267, 5.203, -14.591], [2.012, 3.885, -14.604], [8.955, -0.102, -14.597], [1.957, 6.509, -14.674], [6.583, 1.177, -14.593], [2.021, 1.216, -14.416], [4.295, -0.098, -14.566], [6.6, 3.864, -14.544], [4.304, 2.546, -14.614], [-0.347, 5.168, -14.53], [-2.621, 6.528, -14.504], [-0.334, 2.546, -14.518], [3.119, 4.681, -12.444], [3.121, 7.205, -12.582], [1.167, 3.021, -12.438], [5.566, 0.417, -12.449], [0.666, 0.445, -12.297], [0.756, 5.744, -12.26], [5.458, 5.695, -12.29], [5.258, 3.036, -12.349], [7.661, 1.902, -12.301], [-1.338, 7.232, -12.374], [-1.515, 4.53, -12.17], [1.488, 2.641, -10.48], [4.67, 2.696, -10.463], [-0.007, 5.322, -10.406], [-1.509, 2.7, -10.432], [-1.566, 7.946, -10.512], [-3.042, 5.348, -10.412], [6.144, 0.009, -10.304], [3.07, 5.319, -10.297], [9.223, -0.005, -10.283], [3.089, 1.776, -9.955], [1.541, 4.426, -9.782], [4.619, 4.453, -9.771], [6.173, 1.781, -9.773], [3.059, 7.094, -9.711], [-0.006, 1.772, -9.738], [0.005, 7.108, -9.773], [-3.077, 7.11, -9.74], [-1.528, 4.452, -9.684], [3.076, 1.777, -7.991], [1.522, 4.428, -7.883], [4.628, 4.443, -7.877], [6.16, 1.794, -7.878], [-0.016, 7.099, -7.878], [-0.007, 1.786, -7.859], [3.072, 7.104, -7.829], [-1.54, 4.444, -7.835], [-3.068, 7.098, -7.859], [3.077, 3.544, -7.283], [4.608, 0.899, -7.283], [1.547, 0.896, -7.269], [1.531, 6.21, -7.243], [7.684, 0.892, -7.228], [4.613, 6.215, -7.228], [0.004, 3.548, -7.223], [6.144, 3.551, -7.226], [-1.539, 6.226, -7.218], [1.53, 6.212, -5.347], [4.605, 0.894, -5.375], [3.076, 3.545, -5.374], [4.614, 6.214, -5.338], [7.686, 0.893, -5.337], [6.152, 3.555, -5.342], [-1.538, 6.215, -5.335], [1.546, 0.894, -5.366], [-0.004, 3.554, -5.34], [3.072, 7.104, -4.723], [6.143, 1.778, -4.724], [4.61, 4.436, -4.724], [-3.077, 7.109, -4.723], [0.003, 1.776, -4.724], [-1.54, 4.44, -4.714], [-0.002, 7.111, -4.725], [3.076, 1.779, -4.728], [1.539, 4.436, -4.726], [3.076, 7.103, -2.836], [6.152, 1.776, -2.836], [4.614, 4.44, -2.836], [-3.076, 7.103, -2.836], [0.0, 1.776, -2.836], [-1.538, 4.44, -2.836], [0.0, 7.103, -2.836], [3.076, 1.776, -2.836], [1.538, 4.44, -2.836], [0.0, 0.0, -2.205], [7.69, 2.664, -2.205], [6.152, 5.327, -2.205], [-1.538, 7.991, -2.205], [1.538, 2.664, -2.205], [0.0, 5.327, -2.205], [1.538, 7.991, -2.205], [4.614, 2.664, -2.205], [3.076, 5.327, -2.205], [0.0, 0.0, -0.312], [7.69, 2.664, -0.312], [6.152, 5.327, -0.312], [-1.538, 7.991, -0.312], [1.538, 2.664, -0.312], [0.0, 5.327, -0.312], [1.538, 7.991, -0.312], [4.614, 2.664, -0.312], [3.076, 5.327, -0.312], [3.076, 7.103, 0.312], [6.152, 1.776, 0.312], [4.614, 4.44, 0.312], [-3.076, 7.103, 0.312], [0.0, 1.776, 0.312], [-1.538, 4.44, 0.312], [0.0, 7.103, 0.312], [3.076, 1.776, 0.312], [1.538, 4.44, 0.312], [3.076, 7.103, 2.199], [6.152, 1.776, 2.199], [4.614, 4.44, 2.199], [-3.076, 7.103, 2.199], [0.0, 1.776, 2.199], [-1.538, 4.44, 2.199], [0.0, 7.103, 2.199], [3.076, 1.776, 2.199], [1.538, 4.44, 2.199], [1.538, 6.215, 2.83], [4.614, 0.888, 2.83], [3.076, 3.552, 2.83], [4.614, 6.215, 2.83], [7.69, 0.888, 2.83], [6.152, 3.552, 2.83], [-1.538, 6.215, 2.83], [1.538, 0.888, 2.83], [0.0, 3.552, 2.83], [1.541, 6.218, 4.723], [4.614, 0.884, 4.719], [3.079, 3.552, 4.718], [4.614, 6.218, 4.723], [7.692, 0.889, 4.721], [6.153, 3.55, 4.718], [-1.544, 6.215, 4.73], [1.536, 0.886, 4.728], [-0.001, 3.548, 4.727], [3.08, 7.11, 5.354], [6.153, 1.774, 5.339], [4.619, 4.442, 5.341], [-3.083, 7.103, 5.368], [-0.002, 1.771, 5.361], [-1.54, 4.437, 5.353], [-0.002, 7.098, 5.35], [3.077, 1.776, 5.338], [1.539, 4.44, 5.342], [1.546, 4.436, 7.223], [3.081, 1.78, 7.218], [6.152, 1.772, 7.221], [-0.009, 7.094, 7.236], [4.622, 4.445, 7.223], [-1.54, 4.434, 7.246], [3.083, 7.118, 7.242], [-0.003, 1.771, 7.258], [-3.087, 7.102, 7.27], [1.545, 2.659, 7.857], [3.086, 5.34, 7.847], [1.533, 7.989, 7.858], [-1.546, 8.002, 7.866], [4.62, 2.671, 7.83], [0.007, 5.309, 7.864], [7.682, 2.656, 7.875], [-3.074, 5.322, 7.898], [4.608, 7.996, 7.947], [3.101, 5.352, 9.707], [1.511, 7.991, 9.74], [1.559, 2.662, 9.737], [3.075, 0.023, 9.746], [7.673, 2.646, 9.782], [0.023, 5.295, 9.77], [-3.058, 5.325, 9.815], [4.627, 2.687, 9.738], [9.215, 0.016, 9.89], [-0.021, 7.089, 10.315], [1.617, 4.427, 10.35], [3.098, 1.802, 10.367], [6.131, 1.756, 10.384], [4.596, 4.464, 10.397], [-1.512, 4.405, 10.429], [0.023, 1.838, 10.496], [3.014, 7.085, 10.498], [-3.044, 7.119, 10.519], [-0.116, 7.007, 12.12], [2.136, 4.317, 12.66], [2.064, 1.636, 12.808], [4.439, 2.953, 12.753], [6.78, 1.578, 12.836], [-2.427, 4.382, 12.881], [4.445, 5.719, 12.859], [-0.195, 2.93, 12.962], [-0.145, 0.283, 12.989], [2.225, 6.949, 13.039], [-2.506, 7.028, 13.046], [0.033, 5.471, 13.096], [4.277, 0.499, 13.108], [3.333, 4.955, 15.138], [5.617, 1.018, 15.144], [5.591, 3.638, 15.102], [-1.31, 4.978, 15.152], [3.322, 2.359, 15.093], [1.003, 0.997, 15.188], [1.003, 3.615, 15.107], [-1.298, 2.318, 15.121], [-3.618, 6.308, 15.141], [3.306, 7.64, 15.163], [1.034, 6.314, 15.183], [-1.325, 7.642, 15.206], [-2.454, 4.319, 17.394], [-0.135, 0.33, 17.397], [2.182, 4.325, 17.394], [4.482, 0.335, 17.409], [4.469, 2.973, 17.394], [2.156, 6.984, 17.403], [-0.156, 2.993, 17.397], [-2.456, 6.969, 17.406], [-0.163, 5.633, 17.398], [2.145, 1.647, 17.388], [4.446, 5.626, 17.375], [6.755, 1.643, 17.401], [-3.608, 6.313, 19.652], [-1.298, 2.325, 19.621], [1.026, 6.324, 19.654], [3.336, 2.334, 19.639], [3.319, 4.983, 19.652], [5.617, 0.985, 19.657], [-1.308, 4.985, 19.627], [1.013, 0.981, 19.62], [-1.318, 7.633, 19.669], [0.984, 3.636, 19.631], [3.294, 7.628, 19.661], [5.597, 3.636, 19.667]]}}, {"contact_face": "(110)", "contact_strains_percent": [4.1, 3.8], "area_angstrom2": 57.4, "formula": "C63Mo17Si99", "electron_barrier_eV": 1.34, "hole_barrier_eV": 1.8, "interface_energy_J_per_m2": 2.43, "rough_electron_barrier_at_the_opposite_face_eV": 1.35, "k_mesh": [4, 4, 1], "largest_force_eV_per_angstrom": 0.221, "relaxation_settled": true, "thickest_mixed_layer_angstrom": 0.0, "contact_atoms": 53, "contact_atoms_over_3.6_angstrom_from_the_semiconductors": 36, "structure_from_the_learned_potential": {"lattice_angstrom": [[-1.538, 7.991, 0.0], [-6.152, -5.327, 0.0], [-1.576, 1.813, 36.177]], "species": ["Si", "Si", "Si", "Si", "Si", "Mo", "Si", "Mo", "Mo", "Mo", "Si", "Si", "Si", "Si", "Si", "Si", "Mo", "C", "C", "C", "C", "C", "C", "C", "Si", "Si", "Si", "Si", "Si", "Si", "Si", "C", "C", "C", "C", "C", "C", "C", "Si", "Si", "Si", "Si", "Si", "Si", "Si", "C", "C", "C", "C", "C", "C", "C", "Si", "Si", "Si", "Si", "Si", "Si", "Si", "C", "C", "C", "C", "C", "C", "C", "Si", "Si", "Si", "Si", "Si", "Si", "Si", "C", "C", "C", "C", "C", "C", "C", "Si", "Si", "Si", "Si", "Si", "Si", "Si", "C", "C", "C", "C", "C", "C", "C", "Si", "Si", "Si", "Si", "Si", "Si", "Si", "C", "C", "C", "C", "C", "C", "C", "Si", "Si", "Si", "Si", "Si", "Si", "Si", "C", "C", "C", "C", "C", "C", "C", "Si", "Si", "Si", "Si", "Si", "Si", "Si", "C", "C", "C", "C", "C", "C", "C", "Si", "Si", "Si", "Si", "Si", "Si", "Si", "Mo", "Si", "Si", "Si", "Mo", "Si", "Si", "Si", "Mo", "Mo", "Mo", "Mo", "Si", "Si", "Si", "Si", "Si", "Si", "Si", "Si", "Si", "Mo", "Mo", "Mo", "Si", "Si", "Si", "Si", "Si", "Si", "Mo", "Mo", "Mo", "Si", "Si", "Si"], "cartesian_positions_angstrom": [[-1.01, 4.44, -14.601], [-5.095, 0.874, -14.593], [-5.604, 3.568, -14.466], [-0.46, 1.723, -14.47], [-2.432, 0.002, -14.461], [-1.517, 7.095, -14.574], [-3.621, 5.301, -14.346], [-4.533, -1.789, -14.488], [-3.067, 2.647, -14.413], [-6.158, -0.008, -12.501], [-3.691, -0.212, -12.339], [-1.544, 3.3, -12.314], [-2.538, 5.694, -12.248], [-4.633, 2.269, -12.303], [-5.245, -2.516, -12.243], [-6.992, 2.376, -12.238], [-1.429, 0.852, -12.217], [-3.055, 5.358, -10.416], [-3.045, -0.031, -10.434], [-4.653, -2.669, -10.423], [-1.585, 2.636, -10.41], [-4.583, 2.644, -10.414], [-6.147, -5.305, -10.375], [-6.15, -0.006, -10.286], [-4.61, 4.444, -9.871], [-1.527, -0.9, -9.749], [-4.628, -0.896, -9.762], [-3.092, 1.755, -9.757], [-1.531, 4.447, -9.75], [-6.16, -3.539, -9.739], [-6.132, 1.754, -9.74], [-4.613, 4.441, -7.938], [-1.534, -0.887, -7.871], [-3.079, 1.762, -7.875], [-4.599, -0.896, -7.872], [-1.55, 4.428, -7.866], [-6.159, -3.547, -7.867], [-6.15, 1.788, -7.862], [-3.088, 3.548, -7.254], [-3.071, -1.787, -7.25], [-6.144, 3.561, -7.251], [-1.535, 6.213, -7.238], [-6.152, -1.773, -7.237], [-4.614, 0.88, -7.236], [-1.539, 0.886, -7.233], [-1.538, 0.888, -5.346], [-3.082, 3.55, -5.357], [-6.152, -1.775, -5.347], [-1.538, 6.215, -5.348], [-3.073, -1.782, -5.355], [-4.613, 0.886, -5.347], [-6.148, 3.557, -5.355], [-6.15, -3.551, -4.723], [-1.541, 4.438, -4.725], [-4.612, -0.891, -4.723], [-6.151, 1.777, -4.725], [-1.539, -0.89, -4.723], [-3.077, 1.776, -4.722], [-4.613, 4.439, -4.721], [-6.152, -3.552, -2.836], [-1.538, 4.44, -2.836], [-4.614, -0.888, -2.836], [-6.152, 1.776, -2.836], [-1.538, -0.888, -2.836], [-3.076, 1.776, -2.836], [-4.614, 4.44, -2.836], [-4.614, -2.664, -2.205], [-6.152, 0.0, -2.205], [-3.076, 0.0, -2.205], [-4.614, 2.664, -2.205], [0.0, 0.0, -2.205], [-1.538, 2.664, -2.205], [-3.076, 5.327, -2.205], [-4.614, -2.664, -0.312], [-6.152, 0.0, -0.312], [-3.076, 0.0, -0.312], [-4.614, 2.664, -0.312], [0.0, 0.0, -0.312], [-1.538, 2.664, -0.312], [-3.076, 5.327, -0.312], [-6.152, -3.552, 0.312], [-1.538, 4.44, 0.312], [-4.614, -0.888, 0.312], [-6.152, 1.776, 0.312], [-1.538, -0.888, 0.312], [-3.076, 1.776, 0.312], [-4.614, 4.44, 0.312], [-6.152, -3.552, 2.199], [-1.538, 4.44, 2.199], [-4.614, -0.888, 2.199], [-6.152, 1.776, 2.199], [-1.538, -0.888, 2.199], [-3.076, 1.776, 2.199], [-4.614, 4.44, 2.199], [-1.538, 0.888, 2.83], [-3.076, 3.552, 2.83], [-6.152, -1.776, 2.83], [-1.538, 6.215, 2.83], [-3.076, -1.776, 2.83], [-4.614, 0.888, 2.83], [-6.152, 3.552, 2.83], [-1.538, 0.889, 4.724], [-3.075, 3.555, 4.731], [-6.153, -1.773, 4.726], [-1.536, 6.22, 4.726], [-3.077, -1.777, 4.73], [-4.611, 0.886, 4.726], [-6.148, 3.552, 4.729], [-6.15, -3.55, 5.342], [-1.537, 4.447, 5.35], [-4.616, -0.889, 5.353], [-6.146, 1.774, 5.349], [-1.54, -0.887, 5.346], [-3.076, 1.777, 5.348], [-4.613, 4.439, 5.362], [-6.153, -3.548, 7.226], [-1.54, -0.885, 7.233], [-3.076, 1.775, 7.238], [-6.14, 1.772, 7.243], [-4.612, 4.441, 7.262], [-1.538, 4.455, 7.244], [-4.621, -0.89, 7.25], [-7.683, 2.666, 7.837], [-1.54, 2.674, 7.844], [-3.078, -0.003, 7.862], [-4.622, -2.67, 7.885], [-6.151, 0.003, 7.88], [-4.605, 2.662, 7.89], [-3.077, 5.341, 7.889], [-7.676, 2.673, 9.714], [-1.549, 2.681, 9.727], [-3.075, -0.011, 9.762], [-4.639, -2.677, 9.788], [-4.601, 2.652, 9.801], [-3.076, 5.353, 9.802], [-6.153, 0.001, 9.831], [-6.217, -3.568, 10.396], [-1.504, -0.826, 10.41], [-6.164, 1.802, 10.407], [-1.555, 4.432, 10.405], [-3.032, 1.75, 10.42], [-4.598, -0.91, 10.415], [-4.62, 4.442, 10.47], [-6.149, -0.007, 12.694], [-3.641, -0.954, 12.773], [-4.028, 1.873, 12.803], [-2.102, 3.645, 12.776], [-1.536, 0.936, 12.765], [-2.64, 6.281, 12.799], [-6.567, 2.661, 12.794], [-5.604, -2.731, 12.81], [-4.611, 4.457, 12.976], [-1.523, 7.118, 14.947], [-4.636, -1.721, 14.994], [-3.053, 2.674, 15.007], [-0.977, 4.492, 14.943], [-5.15, 0.87, 14.951], [-2.542, 0.056, 14.965], [-0.558, 1.778, 14.972], [-5.632, 3.579, 15.049], [-3.586, 5.353, 15.052], [-2.53, 6.266, 17.222], [-4.07, 1.822, 17.222], [-5.613, -2.613, 17.236], [-4.619, 4.47, 17.238], [-6.15, 0.027, 17.218], [-1.534, 0.905, 17.226], [-6.689, 2.668, 17.223], [-2.062, 3.56, 17.23], [-3.611, -0.879, 17.227], [-2.56, 0.023, 19.464], [-5.602, 3.612, 19.462], [-0.992, 4.491, 19.465], [-4.611, -1.755, 19.474], [-1.523, 7.106, 19.434], [-3.095, 2.716, 19.468], [-0.542, 1.78, 19.454], [-3.632, 5.322, 19.464], [-5.127, 0.906, 19.453]]}, "structure_relaxed_in_r2scan": {"lattice_angstrom": [[-1.538, 7.991, 0.0], [-6.152, -5.327, 0.0], [-1.55, 1.874, 36.183]], "species": ["Si", "Si", "Si", "Si", "Si", "Mo", "Si", "Mo", "Mo", "Mo", "Si", "Si", "Si", "Si", "Si", "Si", "Mo", "C", "C", "C", "C", "C", "C", "C", "Si", "Si", "Si", "Si", "Si", "Si", "Si", "C", "C", "C", "C", "C", "C", "C", "Si", "Si", "Si", "Si", "Si", "Si", "Si", "C", "C", "C", "C", "C", "C", "C", "Si", "Si", "Si", "Si", "Si", "Si", "Si", "C", "C", "C", "C", "C", "C", "C", "Si", "Si", "Si", "Si", "Si", "Si", "Si", "C", "C", "C", "C", "C", "C", "C", "Si", "Si", "Si", "Si", "Si", "Si", "Si", "C", "C", "C", "C", "C", "C", "C", "Si", "Si", "Si", "Si", "Si", "Si", "Si", "C", "C", "C", "C", "C", "C", "C", "Si", "Si", "Si", "Si", "Si", "Si", "Si", "C", "C", "C", "C", "C", "C", "C", "Si", "Si", "Si", "Si", "Si", "Si", "Si", "C", "C", "C", "C", "C", "C", "C", "Si", "Si", "Si", "Si", "Si", "Si", "Si", "Mo", "Si", "Si", "Si", "Mo", "Si", "Si", "Si", "Mo", "Mo", "Mo", "Mo", "Si", "Si", "Si", "Si", "Si", "Si", "Si", "Si", "Si", "Mo", "Mo", "Mo", "Si", "Si", "Si", "Si", "Si", "Si", "Mo", "Mo", "Mo", "Si", "Si", "Si"], "cartesian_positions_angstrom": [[-1.039, 4.43, -14.59], [-5.121, 0.86, -14.597], [-5.601, 3.584, -14.382], [-0.467, 1.718, -14.489], [-2.432, -0.063, -14.478], [-1.492, 7.104, -14.611], [-3.588, 5.284, -14.278], [-4.528, -1.808, -14.516], [-3.023, 2.595, -14.415], [-6.178, -0.027, -12.508], [-3.727, -0.107, -12.375], [-1.511, 3.251, -12.326], [-2.575, 5.71, -12.204], [-4.692, 2.328, -12.304], [-5.218, -2.505, -12.277], [-7.036, 2.317, -12.252], [-1.464, 0.765, -12.182], [-3.058, 5.356, -10.385], [-3.038, -0.015, -10.425], [-4.648, -2.664, -10.452], [-1.575, 2.638, -10.415], [-4.592, 2.652, -10.413], [-6.151, -5.3, -10.373], [-6.154, -0.007, -10.282], [-4.616, 4.448, -9.86], [-1.53, -0.899, -9.731], [-4.63, -0.891, -9.784], [-3.094, 1.77, -9.759], [-1.528, 4.452, -9.746], [-6.15, -3.534, -9.748], [-6.135, 1.75, -9.744], [-4.617, 4.444, -7.928], [-1.531, -0.882, -7.857], [-3.078, 1.768, -7.876], [-4.592, -0.893, -7.88], [-1.547, 4.426, -7.86], [-6.154, -3.54, -7.87], [-6.151, 1.791, -7.861], [-3.089, 3.551, -7.252], [-3.07, -1.784, -7.248], [-6.145, 3.564, -7.25], [-1.534, 6.214, -7.237], [-6.146, -1.769, -7.241], [-4.612, 0.883, -7.244], [-1.538, 0.893, -7.235], [-1.537, 0.891, -5.346], [-3.082, 3.551, -5.354], [-6.149, -1.772, -5.348], [-1.536, 6.215, -5.346], [-3.072, -1.78, -5.351], [-4.614, 0.886, -5.35], [-6.149, 3.558, -5.353], [-6.149, -3.549, -4.724], [-1.539, 4.439, -4.726], [-4.611, -0.889, -4.724], [-6.15, 1.778, -4.726], [-1.537, -0.888, -4.724], [-3.078, 1.776, -4.724], [-4.613, 4.44, -4.722], [-6.152, -3.552, -2.836], [-1.538, 4.44, -2.836], [-4.614, -0.888, -2.836], [-6.152, 1.776, -2.836], [-1.538, -0.888, -2.836], [-3.076, 1.776, -2.836], [-4.614, 4.44, -2.836], [-4.614, -2.664, -2.205], [-6.152, 0.0, -2.205], [-3.076, 0.0, -2.205], [-4.614, 2.664, -2.205], [0.0, 0.0, -2.205], [-1.538, 2.664, -2.205], [-3.076, 5.327, -2.205], [-4.614, -2.664, -0.312], [-6.152, 0.0, -0.312], [-3.076, 0.0, -0.312], [-4.614, 2.664, -0.312], [0.0, 0.0, -0.312], [-1.538, 2.664, -0.312], [-3.076, 5.327, -0.312], [-6.152, -3.552, 0.312], [-1.538, 4.44, 0.312], [-4.614, -0.888, 0.312], [-6.152, 1.776, 0.312], [-1.538, -0.888, 0.312], [-3.076, 1.776, 0.312], [-4.614, 4.44, 0.312], [-6.152, -3.552, 2.199], [-1.538, 4.44, 2.199], [-4.614, -0.888, 2.199], [-6.152, 1.776, 2.199], [-1.538, -0.888, 2.199], [-3.076, 1.776, 2.199], [-4.614, 4.44, 2.199], [-1.538, 0.888, 2.83], [-3.076, 3.552, 2.83], [-6.152, -1.776, 2.83], [-1.538, 6.215, 2.83], [-3.076, -1.776, 2.83], [-4.614, 0.888, 2.83], [-6.152, 3.552, 2.83], [-1.543, 0.881, 4.722], [-3.081, 3.546, 4.731], [-6.159, -1.781, 4.724], [-1.542, 6.213, 4.724], [-3.084, -1.786, 4.731], [-4.617, 0.876, 4.723], [-6.151, 3.543, 4.727], [-6.154, -3.56, 5.339], [-1.544, 4.44, 5.348], [-4.623, -0.899, 5.354], [-6.15, 1.764, 5.347], [-1.547, -0.896, 5.346], [-3.084, 1.765, 5.347], [-4.619, 4.431, 5.366], [-6.159, -3.568, 7.217], [-1.551, -0.902, 7.234], [-3.088, 1.756, 7.236], [-6.149, 1.755, 7.239], [-4.623, 4.425, 7.271], [-1.548, 4.438, 7.239], [-4.63, -0.91, 7.254], [-7.692, 2.647, 7.834], [-1.547, 2.651, 7.829], [-3.089, -0.023, 7.87], [-4.64, -2.691, 7.896], [-6.162, -0.016, 7.874], [-4.614, 2.642, 7.896], [-3.084, 5.325, 7.894], [-7.683, 2.644, 9.701], [-1.56, 2.649, 9.691], [-3.091, -0.041, 9.774], [-4.668, -2.709, 9.806], [-4.606, 2.629, 9.809], [-3.088, 5.336, 9.8], [-6.171, -0.026, 9.836], [-6.258, -3.609, 10.413], [-1.502, -0.85, 10.419], [-6.176, 1.781, 10.394], [-1.584, 4.385, 10.393], [-3.03, 1.731, 10.423], [-4.62, -0.938, 10.426], [-4.631, 4.426, 10.501], [-6.096, 0.059, 12.653], [-3.613, -0.931, 12.797], [-4.006, 1.921, 12.8], [-2.107, 3.719, 12.684], [-1.472, 0.991, 12.73], [-2.595, 6.322, 12.79], [-6.549, 2.736, 12.778], [-5.583, -2.664, 12.822], [-4.605, 4.501, 12.99], [-1.493, 7.164, 14.954], [-4.608, -1.673, 15.01], [-3.005, 2.72, 14.985], [-0.97, 4.542, 14.922], [-5.11, 0.922, 14.962], [-2.52, 0.094, 14.976], [-0.507, 1.829, 14.97], [-5.608, 3.6, 15.039], [-3.562, 5.413, 15.04], [-2.513, 6.296, 17.233], [-4.046, 1.862, 17.218], [-5.588, -2.579, 17.247], [-4.586, 4.508, 17.214], [-6.13, 0.072, 17.205], [-1.496, 0.944, 17.225], [-6.66, 2.714, 17.234], [-2.026, 3.601, 17.227], [-3.583, -0.85, 17.238], [-2.532, 0.061, 19.476], [-5.572, 3.636, 19.464], [-0.966, 4.525, 19.472], [-4.584, -1.729, 19.461], [-1.497, 7.142, 19.433], [-3.075, 2.753, 19.445], [-0.492, 1.836, 19.47], [-3.605, 5.355, 19.479], [-5.095, 0.937, 19.451]]}}], "notes_on_the_results": {"notes": ["the search could add or remove atoms at the chemical potentials given, as if from a reservoir, and the interface energy includes what that gained; had the two crystals been their only source, with pure elements left over, the same cells would give 2.59 J/m², or less if those elements reacted in turn"]}, "run_times": ["structure search with the learned potential PET-MAD, 3 runs (179 to 234 atoms): 775 to 1,022 s each on 16 vCPUs (AMD EPYC, Intel Xeon).", "r²SCAN relaxation in our DFT code, 2 runs (179 to 234 atoms): 236 to 512 s each on 16 vCPUs (AMD EPYC).", "r²SCAN single point in our DFT code (234 atoms): 743 s on 16 vCPUs (AMD EPYC).", "r²SCAN single point in our DFT code (179 atoms): 101 s on 16 vCPUs (AMD EPYC)."]}